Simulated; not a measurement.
{"formula": "TaTcSi", "space_group": "P-62m", "property": "electric field gradients and quadrupole couplings", "method": {"name": "r²SCAN", "program": "dft", "known_error": "In our tests on 74 crystals, 83 quadrupole couplings of various elements lay typically 10% from the measured ones, and within 25% four times in five, though small ones can be far off."}, "notes": ["The gradients are for atoms at rest. Vzz is the tensor's principal value of largest size. A coupling is the size of eQVzz/h, for the isotope's tabulated quadrupole moment Q (Stone, IAEA, INDC(NDS)-0833, 2021). A site's number counts its element's sites in the structure's order.", "Spin–orbit coupling is left out, which can move the gradients at and beside Ta. In our tests it moved some heavy elements' by next to nothing, and Bi's in Bi₂Se₃ by over half."], "caution": "Some of these results are doubtful; see the notes after them.", "values": {"sites": {"Ta": {"Vzz_1e21_V_per_m2": 19.0, "asymmetry": 0.16, "Vzz_axis": "at right angles to c", "isotope": "181Ta", "quadrupole_coupling_size_MHz": 1456, "highest_NQR_line_MHz": 311}, "Tc": {"Vzz_1e21_V_per_m2": 7.84, "asymmetry": 0.4, "isotope": "99Tc", "quadrupole_coupling_size_MHz": 24.5, "highest_NQR_line_MHz": 4.02}, "Si1": {"Vzz_1e21_V_per_m2": -0.03}, "Si2": {"Vzz_1e21_V_per_m2": 1.06, "asymmetry": 0.0}}}, "structure": {"cell": {"a": 6.839, "c": 3.248}, "sites": [["Ta", "3f", 0.4002, 0, 0], ["Tc", "3g", 0.7394, 0, 0.5], ["Si", "1a", 0, 0, 0], ["Si", "2d", "1/3", "2/3", 0.5]], "relaxed_in": "r²SCAN", "starting_structure": "a guess, made by putting other elements into another crystal's structure, and relaxing or resizing it with learned potentials"}, "ground_state": {"method": "r²SCAN", "program": "dft", "energy_above_hull_meV_per_atom": 0, "magnetic_order": "none"}, "notes_on_the_results": {"notes": ["By Löwdin's projections, Ta's d orbitals hold 4.12 electrons, and dxy + dx²−y² − (dxz + dyz)/2 − dz² is +0.04, with z along the axis of Vzz. These counts move charge from anions to cations, so they compare only between sites with like neighbours, and to about 0.03 electron. A positive imbalance makes Vzz more positive, but uneven p orbitals, which aren't counted, often outweigh it.", "At Tc, Si1 and Si2, a coarser mesh of k-points may change the gradient by up to a quarter, or by 0.04 × 10²¹ V/m² where it is small.", "At Si1 the asymmetry comes out as 0.00. Only Vzz is given as a value, and it shows only that the gradient is near zero, since in a metal so small a one may be mostly the k-mesh's noise.", "The remaining notes are on the crystal's structure and ground state.", "Learned potentials relaxed some other structures of this formula and put them higher, and DFT didn't calculate them, so one may still be lower."]}, "run_times": {"this_property": ["r²SCAN single point with electric field gradients (9 atoms, 3,600 k-points): 24 s on 16 vCPUs (Intel Xeon).", "r²SCAN single point with electric field gradients (9 atoms, 2,000 k-points): 60 s on 4 vCPUs (Intel Xeon).", "r²SCAN single point (9 atoms, 960 k-points): 35 s on 4 vCPUs (Intel Xeon).", "Together these used 13 vCPU-minutes."]}}